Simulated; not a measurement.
{"formula": "(O2)ZrF5", "space_group": "Cmmm", "property": "electronic permittivity and Born charges", "method": {"name": "HSE06 perturbation theory, with the ions held, on the structure from r²SCAN+rVV10, in its magnetic order", "program": "dft", "known_error": "In our tests of HSE06 on 15 magnetic insulators, beside four in which it gave no value or didn't finish, the electronic permittivity was typically 6% from the measured one, and no crystal's mean error was much over 10%, except in two compounds of Eu, whose values were 20 and 51% too high, but no tested crystal was made of layers or chains."}, "notes": ["The indices and the reflectance, at normal incidence, hold well below the gap and above the vibrations, and the polarisability is by Clausius and Mossotti's relation. A single permittivity is a mean over directions, and the single index and the reflectance follow from the mean electronic permittivity. The principal indices are listed lowest first, and the birefringence is their spread.", "Tensors have x along a and y in the plane of a and b, and a Born tensor is that of the atom at its site's listed position, with a row for each direction of the field. An element's sites are numbered in the structure's order.", "The structure's stability wasn't tested in HSE06.", "The remaining notes are on the crystal's structure and ground state.", "Where the moments lie on non-metals, the gap in r²SCAN+rVV10 can be far narrower than a hybrid functional's.", "r²SCAN+rVV10 can choose the wrong magnetic order, or give one to a crystal that really has none."], "caution": "Some of these results are doubtful; see the notes after them.", "values": {"electronic_permittivity": 3.87, "refractive_index": 1.97, "principal_refractive_indices": [1.45, 1.931, 2.406], "birefringence": 0.956, "reflectance_below_the_gap": 0.106, "electronic_polarisability_Å3_per_formula_unit": 13.0, "electronic_permittivity_tensor": [[2.1, 0, 0], [0, 5.79, 0], [0, 0, 3.73]], "born_charges_e": [{"site": "Zr", "mean": 5.5, "tensor": [[5.14, 0, 0], [0, 4.24, 0], [0, 0, 7.11]]}, {"site": "O1", "mean": 1.02, "tensor": [[0.31, 0, 0], [0, 2.06, 0], [0, 0, 0.7]]}, {"site": "O2", "mean": 1.03, "tensor": [[0.35, 0, 0], [0, 1.96, 0], [0, 0, 0.79]]}, {"site": "F1", "mean": -1.49, "tensor": [[-0.61, 0, 0], [0, -2.57, 0], [0, 0, -1.3]]}, {"site": "F2", "mean": -1.76, "tensor": [[-0.63, 0, 0], [0, -1.87, 0.33], [0, 0.68, -2.77]]}, {"site": "F3", "mean": -1.27, "tensor": [[-1.97, 0.33, 0], [0.38, -0.97, 0], [0, 0, -0.88]]}]}, "structure": {"cell": {"a": 6.711, "b": 9.348, "c": 7.079}, "sites": [["Zr", "4i", 0, 0.3074, 0], ["O", "4j", 0, 0.4388, 0.5], ["O", "4k", 0, 0, 0.419], ["F", "4l", 0, 0.5, 0.164], ["F", "8n", 0, 0.2462, 0.2788], ["F", "8p", 0.1981, 0.1312, 0]], "relaxed_in": "r²SCAN+rVV10", "starting_structure": "a calculated one from the Alexandria database"}, "ground_state": {"method": "r²SCAN+rVV10", "program": "dft", "energy_above_hull_meV_per_atom": 67, "magnetic_order": "ferromagnetic", "kind_of_order_is_decided_in_this_method": false}, "notes_on_the_results": {"notes": ["Light that passes straight through the layers has indices of 1.450 and 2.406, which differ by 0.956.", "Where the gap without exact exchange is narrow or closed, as it is here, HSE06's electronic permittivity can be far off.", "The remaining notes are on the crystal's structure and ground state.", "The magnetic order is undecided, since the lowest states are too close to rank with confidence.", "The gap depends on the order: in r²SCAN+rVV10 and on the same k-points, another state, with opposed spins and no net moment, has a gap that is 0.08 eV wider."]}, "run_times": {"this_property": ["HSE06 single point (16 atoms, 45 k-points, spin-polarised): 56 s on 16 vCPUs (Intel Xeon).", "HSE06 DFPT permittivity and Born charges with their ground state (16 atoms, 45 k-points, further k-points of its own for the field's response, spin-polarised): 14 min on 32 vCPUs (Intel Xeon).", "Together these used 7.7 vCPU-hours."]}}